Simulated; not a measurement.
{"material": "amorphous SiO₂/largely crystalline HfO₂ with an oxide layer of 75% Al and 25% Ce", "family": "dipole layers between amorphous silica and largely crystalline hafnia", "design": {"dopant": "Al", "codopant": "Ce", "share": 25}, "added_cations_1e14_per_cm2": {"Al": 5.44, "Ce": 1.81}, "method": "Learned potentials made this structure. NEP89 quenched the two films, and PET-MAD relaxed them, and then, with every mass set to 25 u, melted the middle of the stack at 5000 K, held it at 3200 K for 4.5 ps, cooled it to 1400 K in 9 ps and then to 100 K, and relaxed it. r²SCAN at 500 eV (PAW, Γ point, dipole correction) then relaxed it for up to 12 steps, towards 0.12 eV/Å. Atoms tagged 0 stayed where the potentials put them, and those tagged 2 moved as one body. The undoped stacks' and crystalline oxides' values were calculated beforehand in the DFT code, with the same PAW files. A threshold shift is the vacuum step of a blank, which is the same stack with a layer of HfO₂, less this stack's.", "check_against_measurements": "This method missed its check: for six elements, differences between mean shifts were 0.32 V off, where 0.25 was allowed and predicting no change gives 0.44. That supports a large change's direction, and not its size. The other quantities are unchecked. Measured with Al alone, in other stacks: +40 mV for each 10¹⁴/cm² (Suarez-Segovia et al., IEEE Electron Device Letters), and +0.12 V for 0.56 nm of its oxide (Zheng et al., IEEE Transactions on Electron Devices, 2022). No measured shift was compared for Ce.", "limits": "There is no silicon channel, gate metal or fixed charge, and the layer was put at the interface by hand. The potentials have no explicit long-range electrostatics. PET-MAD's energies favour large dipoles more than r²SCAN's do, so it probably exaggerates differences between layers. The slab's free faces can set its gap. The melt's height is fixed by an assumed volume for each oxide, which the added thickness mostly repeats.", "note": "This is one small glass. Its step scatters from glass to glass by 0.6 to 1.2 V, depending on the layer, so only the mean of many is a prediction. A state's shares are as the DFT code divides it among the atoms, and another division would give other shares.", "zero_of_the_shifts": "The blank only adds HfO₂ to HfO₂, which should shift nothing, yet its vacuum step lies 0.26 ± 0.05 V from that of the stack with no layer, for an unknown cause. So the zero of these shifts is unsure by about that much, and those from the blank were mostly more negative than the measured ones. This layer's mean shift is negative from the blank and positive from the stack with no layer, so the calculation doesn't show which way it moves a threshold.", "threshold_shift_of_all_cells_V": {"mean": -0.021, "standard_error": 0.073, "cells": 122, "mean_from_the_stack_with_no_layer": 0.248}, "r2SCAN": {"vacuum_step_hafnia_less_silica_eV": -1.19, "slab_gap_eV": 1.742, "highest_filled_state_shares": {"O": 0.94, "Si": 0.0, "Hf": 0.03, "Al": 0.02, "Ce": 0.01}, "lowest_empty_state_shares": {"O": 0.04, "Si": 0.0, "Hf": 0.0, "Al": 0.0, "Ce": 0.96}, "threshold_shift_V": 0.423, "largest_force_left_eV_per_angstrom": 0.082, "dopants": {"Al": {"effective_coordination_number": 4.03, "oxygen_bond_angstrom": 1.782, "share_of_its_oxygens_on_Si": 0.33, "share_of_its_oxygens_on_Hf": 0.56}, "Ce": {"effective_coordination_number": 4.58, "oxygen_bond_angstrom": 2.176, "share_of_its_oxygens_on_Si": 0.2, "share_of_its_oxygens_on_Hf": 0.7}}, "Si_O_Si_bridges": 43, "oxygens_on_one_Si": 10, "O_O_bonds": 0}, "structure_from_the_learned_potentials": {"cell_angstrom": [10.5, 10.5, 28.0], "elements": "O Si Si O O Si Si O O Si O O O O O O Si Si O O O O O Si O O O O O Si O O Si Si Si O O O O O Si O Si O O Si O Si O O O O O O Si Si Si O Si O Si O O O O O Si Si Si O O O O O Hf O O O O O Hf O Hf O Hf O O O O Hf O O O O O Hf O Hf Hf O Hf O O Hf Hf O O O O Hf O O Hf O O Hf Hf O Hf Hf O Hf Hf O O O Hf O O O O Hf O Hf O O Hf Hf O O O O O O O Al O O Ce Al Al O O O O Al O Al O Al O O O O Ce", "tags": "100010010110110111110011000011111010011100101100100110011100101100100111222212212121221211222221122221211212112212211212111111212112211222111111111111111111111111111", "positions_angstrom": [[1.688, 2.449, 10.841], [0.858, 0.258, 6.463], [0.683, 7.931, 6.115], [0.767, 7.976, 7.745], [5.111, 5.728, 12.482], [5.648, 7.048, 6.369], [1.409, 3.101, 6.528], [6.599, 8.067, 15.938], [6.904, 7.275, 5.317], [2.909, 1.418, 11.341], [9.985, 9.544, 12.689], [8.52, 2.298, 7.99], [4.292, 3.985, 14.498], [5.479, 0.167, 11.59], [2.857, 6.079, 7.835], [3.505, 1.809, 12.785], [1.62, 6.334, 12.185], [5.532, 4.63, 13.624], [9.085, 7.708, 11.024], [2.29, 8.635, 9.585], [10.346, 3.455, 6.27], [1.143, 9.414, 5.581], [9.218, 9.37, 15.912], [9.359, 9.288, 11.228], [4.306, 6.373, 5.714], [8.108, 4.556, 6.769], [7.948, 8.412, 7.402], [8.141, 2.042, 5.517], [8.063, 10.226, 11.083], [7.628, 2.597, 9.343], [8.062, 5.33, 11.624], [2.029, 5.935, 10.645], [5.086, 6.847, 11.312], [8.178, 8.204, 5.781], [6.606, 0.052, 10.474], [1.36, 10.481, 7.986], [1.685, 6.778, 5.587], [3.619, 1.582, 9.834], [6.276, 9.398, 9.375], [1.584, 8.05, 12.019], [8.206, 0.493, 6.071], [6.148, 6.028, 7.518], [8.034, 3.799, 12.082], [6.993, 0.261, 7.166], [9.252, 3.55, 13.049], [2.742, 8.803, 11.1], [1.627, 2.932, 8.115], [8.802, 3.104, 6.594], [10.329, 9.604, 9.937], [5.395, 8.51, 7.099], [6.852, 3.969, 9.02], [8.327, 2.853, 10.792], [4.474, 6.389, 9.9], [9.749, 0.4, 6.585], [2.838, 5.842, 6.241], [2.535, 2.774, 9.44], [8.0, 6.606, 10.653], [6.583, 7.316, 11.011], [6.639, 9.308, 7.834], [1.596, 1.596, 5.895], [10.186, 3.464, 14.362], [2.412, 4.269, 5.955], [4.151, 8.183, 11.68], [6.62, 1.402, 9.599], [9.667, 7.594, 5.592], [8.064, 9.692, 5.076], [3.118, 5.684, 9.409], [0.899, 9.18, 8.836], [7.376, 5.182, 8.086], [8.22, 6.13, 9.108], [6.585, 3.611, 12.87], [3.407, 4.107, 9.46], [4.65, 6.549, 21.113], [4.32, 8.299, 22.924], [3.172, 10.049, 22.498], [7.129, 4.799, 22.877], [9.114, 10.45, 18.288], [9.574, 8.302, 22.921], [7.172, 10.052, 20.918], [0.769, 3.283, 17.259], [0.508, 1.299, 21.391], [5.457, 6.384, 17.401], [5.765, 4.798, 21.399], [8.508, 4.893, 19.18], [3.175, 3.049, 22.495], [1.877, 4.804, 22.874], [3.489, 1.443, 18.949], [7.178, 6.543, 20.916], [4.453, 1.021, 15.254], [7.312, 9.917, 18.847], [4.648, 3.049, 21.105], [4.646, 10.052, 21.113], [9.899, 6.553, 21.108], [1.876, 1.299, 22.864], [9.573, 4.804, 22.924], [2.221, 10.023, 18.839], [3.367, 2.928, 16.775], [8.428, 6.55, 22.501], [5.763, 1.301, 21.402], [9.571, 1.295, 22.919], [8.426, 3.05, 22.506], [0.802, 7.612, 14.688], [1.922, 3.053, 20.911], [2.164, 3.054, 18.698], [2.878, 2.436, 14.704], [7.178, 3.05, 20.92], [3.263, 8.051, 18.556], [9.898, 3.053, 21.116], [0.942, 1.223, 19.111], [7.192, 3.237, 18.827], [9.892, 10.049, 21.103], [7.132, 8.299, 22.87], [9.821, 4.726, 17.633], [1.922, 10.046, 20.91], [1.927, 6.549, 20.911], [4.433, 4.729, 16.706], [7.107, 6.425, 18.774], [4.317, 1.304, 22.923], [4.888, 8.406, 17.214], [3.175, 6.548, 22.499], [0.766, 4.779, 19.266], [4.821, 1.38, 17.41], [2.043, 6.444, 18.64], [8.148, 5.942, 17.0], [5.85, 3.187, 17.264], [1.151, 9.622, 17.09], [0.513, 4.803, 21.396], [9.947, 4.881, 15.226], [1.879, 8.301, 22.868], [3.576, 10.159, 17.259], [0.786, 8.426, 19.293], [8.426, 10.049, 22.5], [7.129, 1.304, 22.878], [9.982, 8.481, 17.588], [5.944, 8.301, 19.196], [4.319, 4.795, 22.918], [0.512, 8.303, 21.393], [5.761, 8.3, 21.399], [6.177, 5.331, 14.94], [6.307, 1.338, 19.187], [5.98, 4.789, 19.355], [8.394, 8.079, 18.742], [6.06, 10.168, 17.288], [3.293, 4.802, 18.563], [2.823, 5.942, 16.35], [2.529, 6.983, 14.976], [6.79, 9.822, 13.936], [9.611, 2.17, 15.118], [4.844, 10.224, 13.55], [10.022, 6.387, 14.246], [7.266, 6.471, 15.61], [2.605, 10.345, 11.522], [2.678, 6.207, 13.391], [8.742, 2.894, 17.634], [1.26, 3.352, 14.054], [7.862, 8.892, 14.942], [0.147, 5.955, 12.659], [2.458, 9.991, 15.826], [1.73, 1.155, 15.775], [0.9, 8.976, 13.484], [0.342, 6.609, 17.45], [8.448, 7.182, 14.435], [2.244, 9.852, 14.071], [3.578, 8.353, 15.54], [10.232, 1.289, 16.888]]}, "structure_after_r2SCAN": {"cell_angstrom": [10.5, 10.5, 28.0], "elements": "O Si Si O O Si Si O O Si O O O O O O Si Si O O O O O Si O O O O O Si O O Si Si Si O O O O O Si O Si O O Si O Si O O O O O O Si Si Si O Si O Si O O O O O Si Si Si O O O O O Hf O O O O O Hf O Hf O Hf O O O O Hf O O O O O Hf O Hf Hf O Hf O O Hf Hf O O O O Hf O O Hf O O Hf Hf O Hf Hf O Hf Hf O O O Hf O O O O Hf O Hf O O Hf Hf O O O O O O O Al O O Ce Al Al O O O O Al O Al O Al O O O O Ce", "tags": "100010010110110111110011000011111010011100101100100110011100101100100111222212212121221211222221122221211212112212211212111111212112211222111111111111111111111111111", "positions_angstrom": [[1.784, 2.437, 10.821], [0.858, 0.258, 6.463], [0.683, 7.931, 6.115], [0.767, 7.976, 7.745], [5.22, 5.711, 12.395], [5.648, 7.048, 6.369], [1.409, 3.101, 6.528], [6.764, 8.089, 15.693], [6.904, 7.275, 5.317], [2.992, 1.373, 11.269], [10.013, 9.482, 12.7], [8.52, 2.298, 7.99], [4.451, 3.957, 14.384], [5.494, 0.114, 11.54], [2.857, 6.079, 7.835], [3.64, 1.736, 12.7], [1.714, 6.299, 12.122], [5.676, 4.604, 13.509], [9.145, 7.708, 10.981], [2.301, 8.607, 9.546], [10.346, 3.455, 6.27], [1.143, 9.414, 5.581], [9.444, 9.309, 15.727], [9.396, 9.283, 11.224], [4.306, 6.373, 5.714], [8.108, 4.556, 6.769], [7.948, 8.412, 7.402], [8.141, 2.042, 5.517], [8.108, 10.224, 11.063], [7.648, 2.607, 9.334], [8.14, 5.337, 11.577], [2.107, 5.9, 10.587], [5.151, 6.833, 11.237], [8.178, 8.204, 5.781], [6.652, 0.049, 10.456], [1.36, 10.481, 7.986], [1.685, 6.778, 5.587], [3.665, 1.541, 9.75], [6.303, 9.395, 9.372], [1.635, 8.014, 11.977], [8.206, 0.493, 6.071], [6.148, 6.028, 7.518], [8.149, 3.792, 12.005], [6.993, 0.261, 7.166], [9.386, 3.558, 12.956], [2.774, 8.787, 11.054], [1.627, 2.932, 8.115], [8.802, 3.104, 6.594], [10.366, 9.636, 9.953], [5.395, 8.51, 7.099], [6.852, 3.969, 9.02], [8.445, 2.857, 10.716], [4.551, 6.35, 9.833], [9.749, 0.4, 6.585], [2.838, 5.842, 6.241], [2.587, 2.749, 9.405], [8.058, 6.603, 10.618], [6.644, 7.329, 10.962], [6.639, 9.308, 7.834], [1.596, 1.596, 5.895], [10.358, 3.386, 14.217], [2.412, 4.269, 5.955], [4.194, 8.151, 11.601], [6.643, 1.419, 9.626], [9.667, 7.594, 5.592], [8.064, 9.692, 5.076], [3.187, 5.643, 9.368], [0.899, 9.18, 8.836], [7.376, 5.182, 8.086], [8.257, 6.126, 9.073], [6.695, 3.563, 12.758], [3.489, 4.073, 9.396], [4.939, 6.498, 20.926], [4.609, 8.247, 22.737], [3.46, 9.998, 22.311], [7.418, 4.748, 22.691], [9.363, 10.386, 18.115], [9.862, 8.25, 22.734], [7.46, 10.001, 20.732], [1.011, 3.236, 17.077], [0.796, 1.248, 21.205], [5.765, 6.358, 17.188], [6.053, 4.747, 21.213], [8.764, 4.845, 18.988], [3.463, 2.997, 22.309], [2.165, 4.753, 22.687], [3.742, 1.383, 18.798], [7.466, 6.492, 20.73], [4.649, 0.967, 15.112], [7.563, 9.872, 18.669], [4.936, 2.998, 20.918], [4.935, 10.0, 20.927], [10.187, 6.501, 20.922], [2.164, 1.248, 22.677], [9.861, 4.753, 22.738], [2.456, 9.974, 18.664], [3.602, 2.889, 16.652], [8.716, 6.498, 22.314], [6.051, 1.25, 21.216], [9.859, 1.244, 22.733], [8.714, 2.999, 22.32], [0.952, 7.525, 14.625], [2.211, 3.002, 20.725], [2.404, 2.998, 18.519], [3.058, 2.412, 14.574], [7.466, 2.998, 20.733], [3.519, 8.003, 18.388], [10.187, 3.002, 20.929], [1.193, 1.177, 18.929], [7.449, 3.189, 18.638], [10.181, 9.998, 20.916], [7.42, 8.248, 22.683], [10.08, 4.677, 17.45], [2.211, 9.995, 20.724], [2.215, 6.497, 20.725], [4.679, 4.68, 16.614], [7.38, 6.384, 18.602], [4.605, 1.252, 22.737], [5.128, 8.379, 17.055], [3.463, 6.497, 22.312], [1.035, 4.724, 19.08], [5.058, 1.338, 17.264], [2.301, 6.397, 18.464], [8.412, 5.973, 16.822], [6.101, 3.135, 17.079], [1.376, 9.556, 16.923], [0.802, 4.752, 21.21], [10.147, 4.78, 15.128], [2.168, 8.25, 22.682], [3.812, 10.111, 17.097], [1.038, 8.36, 19.104], [8.714, 9.997, 22.313], [7.417, 1.252, 22.692], [10.22, 8.398, 17.396], [6.202, 8.26, 19.001], [4.607, 4.744, 22.732], [0.8, 8.251, 21.206], [6.049, 8.249, 21.213], [6.366, 5.294, 14.8], [6.561, 1.293, 19.006], [6.238, 4.744, 19.152], [8.647, 8.042, 18.574], [6.298, 10.134, 17.114], [3.564, 4.755, 18.426], [3.079, 5.934, 16.245], [2.71, 6.951, 14.87], [7.035, 9.802, 13.727], [9.805, 2.057, 14.923], [5.041, 10.103, 13.514], [10.174, 6.298, 14.176], [7.402, 6.463, 15.496], [2.606, 10.316, 11.44], [2.804, 6.164, 13.295], [8.985, 2.847, 17.439], [1.431, 3.285, 13.89], [8.101, 8.849, 14.726], [0.258, 5.888, 12.584], [2.665, 9.959, 15.69], [1.98, 1.131, 15.688], [0.96, 8.927, 13.461], [0.597, 6.547, 17.276], [8.614, 7.112, 14.294], [2.333, 9.796, 13.973], [3.801, 8.329, 15.349], [10.442, 1.228, 16.725]]}, "run_times": ["melt and quench of 2 cells with the learned potential PET-MAD, 64 runs (165 atoms): 2,062 to 5,563 s each on 4 vCPUs (AMD EPYC, Intel Xeon).", "r²SCAN relaxation, 128 runs (165 atoms): 349 to 7,947 s each on 16 vCPUs (AMD EPYC, Intel Xeon).", "HSE06 single point, 4 runs (165 atoms): 695 to 924 s each on 16 vCPUs (AMD EPYC)."]}